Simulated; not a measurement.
{"property": "XPS core-level shifts at a defect", "host": "zinc-blende CdTe", "formula": "CdTe", "space_group": "F-43m", "defect": "Os on a site of Cd", "symbol": "Os_Cd(+2)", "charge": 2, "series": ["Core-level shifts of the host's atoms around a guest on a site of Cd in zinc-blende CdTe"], "method": "Every value is calculated by DFT, and not measured, in the plane-wave PAW program VASP 6.6.1. The cell has 216 sites, on a lattice from r²SCAN in our DFT code, with one mean-value k-point, a cutoff of 320 eV and the PAW files Cd, Os_pv and Te_GW. The start is the lowest state of this charge in an earlier search of many sites, shapes and spins, in r²SCAN and HSE06. Its relaxation is in the meta-GGA r²SCAN, as a closed shell. That state's bonds, charges and core levels are used to choose at most three atoms, within 5.5 Å of the defect. On that structure, r²SCAN, the screened hybrid HSE06 and the GGA PBEsol give each one's binding energy as the difference of two total energies (ΔSCF), without and with a whole core hole. Its electron leaves the cell, the valence electrons relax, and the atoms and the other core electrons are held. The hole has no spin, and there is no spin–orbit coupling. Such an energy holds a constant of the PAW file, so only its shift is given, from a reference in the same supercell. Our own code aligns each cell with the perfect one by its far atoms' core levels, and takes out the potential of a charged defect's images, as Kumagai and Oba's point charges (Phys. Rev. B 89, 195205) in the crystal's calculated static permittivity. Bader charges are from critic2, with the smooth valence density summed in the whole density's basins, so they can differ from all-electron ones. The warm-ups start from neutral atoms' density, which in a charged cell draws a harmless warning from VASP's mixer (BRMIX).", "definitions": "A positive shift is to a higher binding energy. It's that between two peaks of one sample, with one Fermi level, in the limit of few defects. A defect that moves the Fermi level also moves all the peaks together, which isn't counted. A charged defect's own potential is counted, with no screening by free carriers or by a nearby defect of the other sign. The initial-state part is from the Kohn–Sham core level in the ground state, and the screening part is the rest, which is negative where the electrons screen the hole better than at the reference. The final state is the one that an SCF with a closed shell reached, and there are no satellites, widths or intensities. Few atoms lie beside a dilute defect, so a shift doesn't show that its peak could be seen. A small v is a vacancy.", "lab_check": "This method missed its lab check, whose mark was a mean miss of 25%. On 36 shifts of a host's atom with one or two known bonds changed, r²SCAN's mean miss was 0.63 eV, or 56% of the measured shifts' mean size (59% in HSE06 and 52% in PBEsol). Of the 34 that were measured at 0.3 eV or more, it gave 33 the right sign and 1 almost no shift, but it gave the smaller shift of Si–H in silicon the wrong sign. All are lines of O, C, Si, Ge or As, so no metal's line was checked, and none was measured at a lone defect in a bulk crystal. They are of the same bond at a surface, at an interface or in a film, where its strain, screening and charge differ. Our shift was too large in 13 of the 14 where our defect was charged (mostly O–H), and too small in 15 of the 22 where it was neutral. On 6 shifts between two forms of a guest, mostly in heavily doped or implanted samples, r²SCAN's mean miss was 2.55 eV (89%), with every sign right. Most of that miss is from two shifts in SiO₂ between forms of opposite charge, which it made about 2.5 times too large.", "known_error": "In our tests in r²SCAN, a cell about twice as large moved 35 shifts at 16 charged defects by a mean 0.02 eV (1.5% of their mean size) and at most 0.08, and 12 shifts at 6 neutral ones by a mean 0.04 eV (6%) and at most 0.15, at a deep defect in silicon. A cutoff of 600 eV with harder PAW files for the light elements moved 20 shifts by a mean 0.01 eV (0.7%). Like atoms' core levels in the perfect cells differ by up to 0.04 eV, and mostly by under 0.01, so a shift of under 0.1 eV means little. Searching 47 defects again, with three times the random moves, found a state that was over 0.1 eV lower at 5 of their 154 stable charges (3%), all in oxides.", "notes": ["Os's own line isn't given, as this defect is the reference for Os's other forms in this crystal."], "lines": [{"line": "Te 3d", "atom": "Te2", "which": "the Te whose bonds the defect changes most, or one of several such, which is on or near a site of its own, 2.6 Å from the nearest part of the defect", "neighbours_in_r²SCAN": "1 Os at 2.55 Å and 3 Cd at 2.99 Å", "Bader_charge_in_r²SCAN_e": -0.31, "against": "the line of Te in the perfect crystal", "note": "With the hole the far atoms feel only part of the charge that they do of a hole in the perfect crystal (73% in PBEsol). So some charge may have fallen towards that hole, or another final state may lie close by, and this shift is less sure.", "shift_eV": {"r²SCAN": 0.98, "HSE06": 1.05, "PBEsol": 0.86}, "agreement_between_methods": "The three methods agree on the sign. They span 0.19 eV, or 20% of their mean size.", "parts_in_r²SCAN_eV": {"initial_state": 1.19, "screening": -0.21}, "alignment_and_images_included_in_r²SCAN_eV": 0.36, "reference_sites_in_r²SCAN": [{"neighbours": "4 Cd at 2.84 Å", "Bader_charge_e": -0.6}]}, {"line": "Cd 3d", "atom": "Cd11", "which": "of the Cd at and around the defect, the one with the largest initial-state shift, which is on or near a site of its own, 4.6 Å from the nearest part of the defect", "neighbours_in_r²SCAN": "4 Te at 2.81 to 2.98 Å", "Bader_charge_in_r²SCAN_e": 0.59, "against": "the line of Cd in the perfect crystal", "shift_eV": {"r²SCAN": 0.49, "HSE06": 0.53, "PBEsol": 0.43}, "agreement_between_methods": "The three methods agree on the sign. They span 0.10 eV, or 21% of their mean size.", "parts_in_r²SCAN_eV": {"initial_state": 0.55, "screening": -0.06}, "alignment_and_images_included_in_r²SCAN_eV": 0.35, "reference_sites_in_r²SCAN": [{"neighbours": "4 Te at 2.84 Å", "Bader_charge_e": 0.6}]}], "structure_in_r²SCAN": {"shape": "One Os lies on a 4-fold site of Cd, with 4 Te at 2.55 Å.", "largest_force_eV_per_Å": 0.02, "triplet_above_the_closed_shell_at_this_structure_and_k_point_eV": 0.64, "nearest_and_most_shifted_atoms": {"columns": "atom, x, y and z (Å from the defect's middle), Bader charge (e), and initial-state shift (eV; Cd 3d and Te 3d) from its own site in the perfect crystal, or for one of the defect's own atoms from its reference", "rows": ["Os1 0.000 0.000 0.000 -0.04 –", "Te2 -1.472 1.475 -1.475 -0.31 +1.19", "Te3 -1.483 -1.471 1.468 -0.31 +1.19", "Te4 1.468 -1.468 -1.486 -0.31 +1.19", "Te5 1.472 1.484 1.467 -0.31 +1.19", "Cd6 0.065 -3.274 3.272 +0.59 +0.55", "Cd7 3.275 -3.272 0.057 +0.59 +0.55", "Cd8 3.278 -0.061 3.271 +0.59 +0.55", "Cd9 -3.286 0.076 3.273 +0.59 +0.55", "Cd10 -0.074 3.290 3.270 +0.59 +0.55", "Cd11 3.277 3.287 -0.078 +0.59 +0.55", "Cd12 -3.287 -3.279 -0.079 +0.59 +0.55", "Cd13 3.277 0.075 -3.290 +0.59 +0.55", "Cd14 -3.280 -0.063 -3.288 +0.59 +0.55", "Cd15 -3.282 3.287 0.060 +0.59 +0.55", "Cd16 -0.072 -3.274 -3.294 +0.59 +0.55"]}, "primitive_cell_Å": ["3.2787 -3.2787 0.0000", "-3.2787 0.0000 -3.2787", "3.2787 3.2787 0.0000"], "supercell_matrix": [[-3, -6, -3], [-3, 0, 3], [-3, 0, -3]], "nearest_image_Å": 19.7}, "run_times": ["r²SCAN relaxation in VASP, with core levels and a triplet's single point (216 atoms): 3,600 s on 16 vCPUs (Intel Xeon).", "r²SCAN relaxation of the perfect cell in VASP, with core levels (216 atoms): 1,719 s on 16 vCPUs (AMD EPYC).", "r²SCAN single point in VASP, and its Bader charges in critic2, 2 runs (216 atoms): 1,486 to 2,111 s each on 16 vCPUs (AMD EPYC, Intel Xeon).", "r²SCAN single points without a core hole and with each, in VASP, from a semilocal warm-up, 3 runs (216 atoms): 1,744 to 4,147 s each on 16 vCPUs (Intel Xeon).", "HSE06 single point without a core hole, in VASP, from a semilocal warm-up, 2 runs (216 atoms): 5,432 to 7,782 s each on 16 vCPUs (Intel Xeon).", "HSE06 single point with a core hole, in VASP, from a semilocal warm-up, 4 runs (216 atoms): 4,794 to 8,454 s each on 16 vCPUs (AMD EPYC, Intel Xeon).", "PBEsol single points without a core hole and with each, in VASP, from a semilocal warm-up, 3 runs (216 atoms): 1,318 to 1,937 s each on 16 vCPUs (AMD EPYC, Intel Xeon).", "PBEsol single point without a core hole, in VASP, from a semilocal warm-up (216 atoms): 646 s on 16 vCPUs (Intel Xeon)."]}